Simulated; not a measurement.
{"formula": "NaNpBr4", "space_group": "Imma", "property": "magnetic ordering temperature, exchange couplings and magnons", "method": {"name": "r²SCAN+U (U = 1 eV on Np) fit to collinear orders' energies, with a classical Monte Carlo", "program": "The DFT code and UppASD 6.0.2", "known_error": "Our tests had too few crystals with such spins to give its error."}, "notes": ["These values belong to the calculated collinear order, which may well not be the real one, and another order would have others.", "The couplings are from the energies of collinear orders, with the relaxed crystal held. 14 runs were made, in cells of up to 24 atoms. The k-meshes have 15 to 27 points.", "The Curie–Weiss temperature is much rougher than an ordering temperature, and can have the wrong sign where couplings compete.", "With the same couplings, quantum spins S would have mean-field and Curie–Weiss temperatures (S + 1)/S times as large as these classical ones.", "With a U the couplings and magnons may still be too strong. Classical spins order too low, which can hide that in the temperature.", "The remaining notes are on the crystal's structure and ground state.", "The ground state's moments on neptunium are the spins alone, without the orbital moments that spin–orbit coupling brings. The real moments on neptunium, and their order, may be quite different, or they may vanish.", "With spin–orbit coupling a gap in r²SCAN+U is usually too narrow, so it needn't be nearer the real one than the gap without.", "r²SCAN+U can choose the wrong magnetic order, or give one to a crystal that really has none."], "caution": "Some of these results are doubtful; see the notes after them.", "values": {"neel_temperature_K": null}, "structure": {"cell": {"a": 8.379, "b": 8.805, "c": 12.074}, "sites": [["Na", "4c", 0.25, 0.25, 0.25], ["Np", "4a", 0, 0, 0], ["Br", "8h", 0, 0.0179, 0.2367], ["Br", "8i", 0.2352, 0.25, 0.9991]], "relaxed_in": "r²SCAN+U (U = 1 eV on Np)", "starting_structure": "a calculated one from the Alexandria database"}, "ground_state": {"method": "r²SCAN+U", "program": "dft", "energy_above_hull_meV_per_atom": 46, "magnetic_order": "antiferromagnetic", "kind_of_order_is_decided_in_this_method": false}, "notes_on_the_results": {"notes": ["The fit is too poor for any of the figures below to be given as a value. Such a misfit comes from couplings of more than two spins, from orbitals that are filled differently in different orders, or from longer couplings than could be fitted.", "They are fitted to E = −Σ J e·e over pairs of unit vectors, so a positive J favours parallel spins. There are 6 couplings, out to 8.8 Å, which take in those of longer bonds. Of the couplings, 4 are too small to tell from none, and taken as none. The fit misses the energies by 0.02 meV per spin, where those energies span 0.22 meV per spin. The spins are Np 4.0 μB, by the orders' net moments. Spin–orbit coupling is left out, and the functional describes the f moments of Np badly, so what follows may be far from the truth.", "The chief couplings in meV, each with the first atom's number of such neighbours and how their spins lie: Np–Np −0.09 (2 at 4.40 Å, opposed), +0.03 (2 at 8.81 Å, parallel).", "All of one atom's couplings add up to: Np +0.23 meV. In such a sum each counts as positive where it favours this order. In the model, parallel spins lie 0.18 meV per spin above this order, with the structure held.", "In the model this order is stable against every small turn, so no spiral, canting or other order lies lower.", "In a classical Monte Carlo (UppASD) it orders at 0.03 K, against 0.91 K in mean field. Its couplings of over a twentieth of the strongest join the spins only into chains. The Monte Carlo's figure then rests on what little holds the order together, and on the shape of the sample that was simulated, so it isn't given as a value. Whether and where the real crystal orders would also depend on quantum fluctuations and on the anisotropy, which is left out. The Curie–Weiss temperature is −0.51 K for these classical spins.", "Magnons, by UppASD's linear spin-wave theory without anisotropy: their band is 0.14 meV wide, and long waves travel at 0.09 km/s in the fastest direction. The long waves' speed in the slowest direction couldn't be settled.", "The remaining notes are on the crystal's structure and ground state.", "The magnetic order is undecided, since the lowest states are too close to rank with confidence.", "The gap depends on the order: in r²SCAN+U and on the same k-points, another state, with a net moment of 4.0 μB per formula unit, has a gap that is 0.21 eV narrower."]}, "run_times": {"this_property": ["r²SCAN+U single point, 2 runs (12 atoms, 3×3×3 k-mesh, spin-polarised): 59 to 71 s each on 4 vCPUs (Intel Xeon).", "r²SCAN+U single point, 12 runs (24 atoms, spin-polarised): from 32 s to 64 s (both of those: 15 k-points) on 16 vCPUs (Intel Xeon), summing to 9.6 min.", "UppASD, classical Heisenberg Monte Carlo temperature scan with the model's ground state and spin waves (2 spins and 4 couplings per cell, supercells of some thousands of spins): 25 s on 16 vCPUs (AMD EPYC).", "Together these used 2.8 vCPU-hours."]}}